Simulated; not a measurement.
{"formula": "NiNb2O6", "space_group": "Pbcn", "property": "relaxed structure and ground state", "method": {"name": "r²SCAN0", "program": "dft", "in_general": "The crystal is relaxed with density functional theory in a plane-wave PAW code, using r²SCAN0, a hybrid of r²SCAN with a quarter of exact exchange, with spin. DFT starts from a learned potential's guess (PET-MAD or PET-OMat) where that lies near the starting structure, and from the starting structure too where the guess goes far. A few collinear magnetic orders are tried wherever a moment survives, and the relaxation keeps the starting symmetry unless such an order lowers it. All this is at 0 K, for perfectly ordered crystals, without zero-point energy, spin–orbit coupling, a Hubbard U or long-range dispersion forces. Here r²SCAN relaxes each crystal first and searches its magnetic orders. r²SCAN0 then relaxes it again on a coarser k-mesh, and its energy is corrected to the usual mesh by the change that r²SCAN shows between the two. In HSE06, where we tested it, that leaves an error of about 2 meV per atom in an insulator, and up to 20 in a metal. Where both functionals give a crystal no moments and a gap of over 0.15 eV, and r²SCAN shows that the coarser mesh displaces its structure, that is corrected in the same way.", "caveats": ["Elemental Ni's magnetic order and energy are in doubt, since its d orbitals have several states. In our tests in HSE06, a ferromagnet of lower symmetry lay 0.05 eV per atom below the cubic one that was compared."]}, "notes": ["Elemental Ni's magnetic order and energy are in doubt, since its d orbitals have several states. In our tests in HSE06, a ferromagnet of lower symmetry lay 0.05 eV per atom below the cubic one that was compared."], "values": {"volume_Å3_per_atom": 11.0, "density_g_per_cm3": 5.71, "formation_energy_eV_per_atom": -2.75, "band_gap_eV": 5.57, "least_direct_gap_eV": 5.89, "magnetic_order": "ferromagnetic", "net_spin_moment_μB_per_formula_unit": 2.0, "largest_atomic_spin_moment_μB": 1.75}, "structure": {"cell": {"a": 14.019, "b": 5.66, "c": 4.992}, "sites": [["Ni", "4c", 0, 0.1555, 0.25], ["Nb", "8d", 0.159, 0.3172, 0.747], ["O", "8d", 0.0789, 0.116, 0.91], ["O", "8d", 0.0951, 0.3933, 0.4236], ["O", "8d", 0.244, 0.3763, 0.0767]], "relaxed_in": "r²SCAN0", "starting_structure": "a measured one from the Crystallography Open Database", "before_relaxation": {"space_group": "Pbcn", "cell": {"a": 14.032, "b": 5.687, "c": 5.033}, "sites": [["Ni", "4c", 0, 0.1554, 0.25], ["Nb", "8d", 0.1591, 0.319, 0.745], ["O", "8d", 0.079, 0.117, 0.912], ["O", "8d", 0.094, 0.391, 0.425], ["O", "8d", 0.243, 0.378, 0.078]]}}, "measured": ["Measured at an unlisted temperature: a = 14.032 Å, b = 5.687 Å and c = 5.033 Å (Wichmann and Müller-Buschbaum, Zeitschrift für anorganische und allgemeine Chemie, 1983; COD 2002316). The relaxed volume is 1.4% smaller. In the measured cell, the relaxed fractional coordinates put every atom within 0.03 Å of its measured place."], "notes_on_the_results": {"notes": ["Relaxed NiNb₂O₆: space group Pbcn, 36 atoms in the primitive cell, 11.00 Å³ per atom, 5.71 g/cm³", "Neighbours: Ni has 6 O (2 at 2.04, 2 at 2.06 and 2 at 2.08 Å) [NiO₆ octahedron, angles 83 to 100°]. Nb has 6 O at 1.79 to 2.27 Å [NbO₆ octahedron, uneven bonds, angles 76 to 106°]. O1 has 1 Nb at 1.79 Å and 2 Ni at 2.04 and 2.06 Å. O2 has 2 Nb at 1.90 and 2.06 Å and 1 Ni at 2.08 Å. O3 has 3 Nb (1 at 1.94, 1 at 2.06 and 1 at 2.27 Å). The shortest Ni–Ni distance is 3.05 Å, Nb–Nb 3.24 Å and Ni–Nb 3.46 Å.", "Formation energy: −2.750 eV per atom, from fcc Ni (space group Fm-3m, antiferromagnetic in the lowest state that our search found in r²SCAN0, unlike the real metal), bcc Nb (space group Im-3m) and O₂ molecules.", "Magnetism: undecided, since r²SCAN0 can't rank its best parallel and opposed orders. The results here are for the one that is ferromagnetic, with a net moment of 2.00 μB per formula unit (μ₀M = 0.235 T). The moments within atomic spheres, whose radii are about 0.4 of each atom's shortest bond and so grow with it, are Ni 1.75, O1 0.05 μB. r²SCAN searched the magnetic orders from 12 collinear starts, and its best with opposed spins was then relaxed in r²SCAN0 too. In r²SCAN0 that lies 0.2 meV per Ni above parallel spins, which is too little to rank them. r²SCAN favours opposed spins, so an order that wasn't run in r²SCAN0 may lie lower than either. So that difference isn't given as the energy between orders. In r²SCAN itself, the best order with opposed spins lies 0.3 meV per Ni below parallel spins.", "r²SCAN had relaxed the crystal to 11.12 Å³ per atom.", "Band gap (r²SCAN0): 5.57 eV, from the top of the valence bands at a point near k = (0, 0, 0.33) in the majority spin to the bottom of the conduction bands at a point near k = (0, 0, 0.14) in the other. At their nearest, the two edges' k-points lie 0.24 Å⁻¹ apart. The least direct gap within one spin is 5.89 eV, at a point near k = (0, 0, 0.14). On this structure r²SCAN's gap is 2.51 eV, from Γ to a point near k = (0, 0, 0.19), and its least direct gap within one spin is 2.53 eV. Here k is in the reciprocal axes of the conventional cell."]}, "run_times": {"this_calculation": ["The learned potential PET-OMat, first guess at the structure, which DFT may not use (36 atoms): 10 s on 4 vCPUs (AMD EPYC).", "r²SCAN single point, 10 runs: from 13 s (36 atoms, 6 k-points, spin-polarised) to 93 s (36 atoms, 18 k-points, spin-polarised, light settings) on 4 vCPUs, summing to 10 min.", "r²SCAN single point, 14 runs (spin-polarised): from 6 s (36 atoms, 18 k-points, light settings) to 58 s (36 atoms, 96 k-points) on 16 vCPUs, summing to 6.1 min.", "r²SCAN relaxation (36 atoms, 24 k-points, spin-polarised, 6 steps): 13 s on 16 vCPUs (AMD EPYC).", "r²SCAN0 single point (36 atoms, 6 k-points, spin-polarised): 95 s on 16 vCPUs (Intel Xeon).", "r²SCAN0 single point (72 atoms, 3 k-points, spin-polarised): 44 s on 32 vCPUs (AMD EPYC).", "PBEsol+U single point (36 atoms, 9 k-points, spin-polarised): 25 s on 4 vCPUs (Intel Xeon Platinum 8259CL).", "PBEsol+U single point (72 atoms, 9 k-points, spin-polarised): 20 s on 16 vCPUs (AMD EPYC).", "r²SCAN0 single point (36 atoms, 6 k-points, spin-polarised): 5.4 min on 16 vCPUs (Intel Xeon).", "r²SCAN0 single point (72 atoms, 3 k-points, spin-polarised): 5.5 min on 32 vCPUs (Intel Xeon).", "r²SCAN0 relaxation (36 atoms, 6 k-points, spin-polarised, 6 steps): 3.0 min on 16 vCPUs (Intel Xeon).", "r²SCAN0 relaxation (72 atoms, 3 k-points, spin-polarised, 6 steps): 99 s on 32 vCPUs (AMD EPYC).", "r²SCAN single point with band energies, 2 runs (36 atoms, 100 k-points, spin-polarised): 76 s (bands at 78 k-points) and 85 s (bands at 31 k-points) on 16 vCPUs (Intel Xeon).", "r²SCAN0 single point with band energies (36 atoms, 18 k-points, bands at 3 k-points, spin-polarised): 4.1 min on 16 vCPUs (Intel Xeon).", "Together these used 11 vCPU-hours."]}}